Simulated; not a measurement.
{"formula": "Rb5GeP3", "space_group": "Pnma", "property": "electric field gradients and quadrupole couplings", "method": {"name": "r²SCAN+rVV10", "program": "dft", "known_error": "In our tests on 74 crystals, 83 quadrupole couplings of various elements lay typically 10% from the measured ones, and within 25% four times in five, though small ones can be far off."}, "notes": ["The gradients are for atoms at rest. Vzz is the tensor's principal value of largest size. A coupling is the size of eQVzz/h, for the isotope's tabulated quadrupole moment Q (Stone, IAEA, INDC(NDS)-0833, 2021). A site's number counts its element's sites in the structure's order."], "caution": "Some of these results are doubtful; see the notes after them.", "structure": {"cell": {"a": 13.855, "b": 5.535, "c": 15.161}, "sites": [["Rb", "4c", 0.0539, 0.25, 0.1529], ["Rb", "4c", 0.0662, 0.25, 0.4458], ["Rb", "4c", 0.1164, 0.25, 0.6826], ["Rb", "4c", 0.2809, 0.25, 0.2869], ["Rb", "4c", 0.3554, 0.25, 0.5455], ["Ge", "4c", 0.2613, 0.25, 0.926], ["P", "4c", 0.1, 0.25, 0.9057], ["P", "4c", 0.3135, 0.25, 0.067], ["P", "4c", 0.3663, 0.25, 0.8105]], "relaxed_in": "r²SCAN+rVV10", "starting_structure": "a calculated one from the Materials Project"}, "values": {"sites": {"Rb1": {"Vzz_1e21_V_per_m2": 1.89, "asymmetry": 0.64, "Vzz_axis": "at 54° to its shortest bond (to Rb)", "isotope": "87Rb", "quadrupole_coupling_size_MHz": 6.09, "highest_NQR_line_MHz": 3.25}, "Rb2": {"Vzz_1e21_V_per_m2": 3.75, "asymmetry": 0.38, "Vzz_axis": "at 75° to its shortest bond (to P)", "isotope": "87Rb", "quadrupole_coupling_size_MHz": 12.1, "highest_NQR_line_MHz": 6.2}, "Rb3": {"Vzz_1e21_V_per_m2": -3.82, "asymmetry": 0.96, "Vzz_axis": "at 42° to its shortest bond (to P)", "isotope": "87Rb", "quadrupole_coupling_size_MHz": 12.3, "highest_NQR_line_MHz": 7.05}, "Rb4": {"Vzz_1e21_V_per_m2": 5.16, "asymmetry": 0.66, "Vzz_axis": "at 53° to its shortest bond (to P)", "isotope": "87Rb", "quadrupole_coupling_size_MHz": 16.7, "highest_NQR_line_MHz": 8.92}, "Rb5": {"Vzz_1e21_V_per_m2": 4.16, "asymmetry": 0.12, "Vzz_axis": "at 54° to its shortest bond (to Rb)", "isotope": "87Rb", "quadrupole_coupling_size_MHz": 13.4, "highest_NQR_line_MHz": 6.72}, "Ge": {"Vzz_1e21_V_per_m2": 15.3, "asymmetry": 0.06, "isotope": "73Ge", "quadrupole_coupling_size_MHz": 72.6, "highest_NQR_line_MHz": 12.1}, "P1": {"Vzz_1e21_V_per_m2": -7.77, "asymmetry": 0.75}, "P2": {"Vzz_1e21_V_per_m2": -6.78, "asymmetry": 0.88}, "P3": {"Vzz_1e21_V_per_m2": 7.69, "asymmetry": 0.86}}}, "ground_state": {"method": "r²SCAN+rVV10", "program": "dft", "energy_above_hull_meV_per_atom": 0, "magnetic_order": "none"}, "notes_on_the_results": {"notes": ["Where the asymmetry is near 1, Vzz's sign and axis say little.", "The remaining notes are on the crystal's structure and ground state.", "The crystal's relaxation moved far from the starting structure.", "At its size, the gap in r²SCAN+rVV10 is typically 20 to 40% too narrow, by our tests, and can be under half the real one."]}, "run_times": {"this_property": ["r²SCAN+rVV10 single point with electric field gradients (36 atoms, 40 k-points): 29 s on 16 vCPUs (AMD EPYC)."]}}